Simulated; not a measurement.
{"formula": "BP", "space_group": "F-43m", "property": "a dopant's or impurity's charge states, levels and formation energy", "of": {"defect": "Ba on B's site"}, "series": ["Guests on B's site in BP (F-43m)", "Ba on B's site in different crystals"], "results": {"r²SCAN": {"method": {"name": "r²SCAN supercell at one k-point, searched from several starting structures in PBEsol, corrected for its size, and set against HSE06's band edges, with the energies of the states that are stable or nearly so from a larger supercell of 128 atoms at four k-points", "program": "VASP 6.6.1 for the supercells and the alignment of the band edges, and our DFT code for the host's permittivities, gap in HSE06 and competing phases, with our own scripts for the search, the relaxations and the size correction", "known_error": "As it's run here, 23 levels of single acceptors were 0.20 eV from measured ones on average, or 48% of their mean depth, and mostly too deep. It gave no value for 1 more, which may be the harder ones. The tests of the method as it's run here weren't blind: the calculation, and our rules for which values count, were refined after results on those cases had been seen, though nothing was fitted to them. With earlier builds and no larger supercell, a blind test missed our pass mark on 15 acceptors, whose depths were 0.20 eV from measured ones on average (75% of the mean depth), and mostly too large. Formation energies were checked only for 8 interstitial 3d metals in Si, and were 0.43 eV (16%) from measured ones on average, and mostly too low.", "formation_energies": "They are VASP's, all lowered by 0.03 eV, which is our DFT code's difference from it on single points at a charge of 0, each with its own elements. That is because VASP's PAW files here are lighter."}, "values": {"host_band_gap_in_HSE06_eV": 1.96, "stable_charges": [1, 0, -1], "further_charges_may_be_stable": true, "transition_levels": [{"charges": "+1/0", "above_valence_band_eV": 0.56, "below_conduction_band_eV": 1.4}, {"charges": "0/-1", "above_valence_band_eV": 1.23, "below_conduction_band_eV": 0.73}], "formation_energy_with_fermi_level_at_valence_band_top_eV": {"+1": 10.2, "0": 10.76, "-1": 11.99}, "formation_energy_with_fermi_level_in_mid_gap_eV": 10.76, "growth_for_these_energies": {"favours_the_defect": "most", "chemical_potentials_from_elements_at_0_K_eV": {"Ba": -1.81, "B": -0.28}, "in_equilibrium_with": ["solid BaB₆ from the Materials Project", "solid Ba₃P₄ from the Materials Project"]}, "unpaired_electrons": {"+1": 0, "0": 1, "-1": 0}, "capture_of_a_carrier": {"check_of_the_relaxation_energy": {"method": "r²SCAN in VASP, on its own structures, corrected for each cell's size", "in_the_first_supercell_at_one_k_point_eV": 0.16, "in_128_atoms_with_four_k_points_eV": 0.07, "note": "If the defect's level is nearly degenerate, those four can hide a real Jahn–Teller distortion, and that cell's value may itself be too low."}, "doubt": "In r²SCAN a larger supercell with four k-points makes the relaxation energy 56% lower. If the defect's level is nearly degenerate, those four can hide a real Jahn–Teller distortion, and that cell's value may itself be too low. Neither cell's value is known to be right. This capture's own is the first cell's, so it and the distance, Huang–Rhys factor, barrier and emission that go with it can't be trusted. The zero-phonon line doesn't depend on it.", "charge_before": -1, "captures": "hole", "zero_phonon_line_eV": 1.23, "relaxation_energy_eV": 0.16, "mean_phonon_energy_meV": 52, "huang_rhys_factor": null, "classical_barrier_to_nonradiative_capture_eV": null, "emission_peak_if_radiative_eV": null, "emission_width_at_300_K_eV": null}}, "bader_charges": {"method": "Bader's partition of r²SCAN's density in our DFT code, on VASP's structures and spins, in units of e. They are usually much smaller than formal charges.", "by_the_cell's_charge": {"+2": {"guest": 1.16, "atom_that_it_replaces": 0.68, "nearest_neighbours": [{"element": "B", "count": 4, "mean_charge": 0.58, "in_the_perfect_crystal": 0.68}, {"element": "P", "count": 4, "mean_charge": -0.97, "in_the_perfect_crystal": -0.68}]}, "+1": {"guest": 1.08, "atom_that_it_replaces": 0.68, "nearest_neighbours": [{"element": "B", "count": 4, "mean_charge": 0.55, "in_the_perfect_crystal": 0.68}, {"element": "P", "count": 4, "mean_charge": -0.9, "in_the_perfect_crystal": -0.68}]}, "0": {"guest": 1.06, "atom_that_it_replaces": 0.68, "nearest_neighbours": [{"element": "B", "count": 4, "mean_charge": 0.54, "in_the_perfect_crystal": 0.68}, {"element": "P", "count": 6, "mean_charge": -0.81, "in_the_perfect_crystal": -0.68}]}, "−1": {"guest": 1.05, "atom_that_it_replaces": 0.68, "nearest_neighbours": [{"element": "B", "count": 4, "mean_charge": 0.51, "in_the_perfect_crystal": 0.68}, {"element": "P", "count": 6, "mean_charge": -0.81, "in_the_perfect_crystal": -0.68}]}}}, "second_code": {"method": "Our DFT code repeated the stable states in r²SCAN as single points on VASP's structures and spins, with its own PAW files and its own energies of the elements. It then searched each for a lower electronic state, with the spin free and the atoms held. The structures, the band edges, any change in a larger supercell and any hydrogen-like estimate are taken from the first calculation, so those aren't checked.", "levels_above_valence_band": {"(+1/0)": {"VASP_eV": 0.56, "dft_eV": 0.56, "difference_as_percent_of_the_gap": 0.2}, "(0/−1)": {"VASP_eV": 1.23, "dft_eV": 1.2, "difference_as_percent_of_the_gap": -1.4}}, "formation_energy_from_the_elements_in_mid_gap": {"VASP_eV": 9.26, "dft_eV": 9.23, "difference_as_percent": -0.3}, "search_by_charge": {"+2": "It found no state more than 0.05 eV lower.", "+1": "It found no state more than 0.05 eV lower.", "0": "It found no state more than 0.05 eV lower.", "−1": "It found no state more than 0.05 eV lower."}}, "g0w0": {"method": "Our DFT code ran G₀W₀ from r²SCAN, without spin–orbit coupling, on the host's own cell, with a k-mesh of 5×5×5, and on the defect's closed shells, with the supercell's 54 sites and one k-point. A closed shell's quasiparticle gives the level with the atoms held, and our own code corrects that for the cell's size, taking its charge as a point. VASP's energy of the relaxation that follows is added where an electron leaves, and subtracted where one arrives. A level that takes several electrons at once is the mean of its steps. These levels weren't converged in the cell's size or checked against measurements, and a d or f level can depend strongly on the functional from which G₀W₀ starts.", "host's_gap_eV": 2.15, "levels": {"(+1/0)": {"r²SCAN's_level_as_percent_of_HSE06's_gap": 28, "G₀W₀'s_level_above_its_valence_band_eV": 0.61, "as_percent_of_its_gap": 28, "steps": [{"from_charge": 1, "to_charge": 0, "G₀W₀'s_level_with_the_atoms_held_eV": 1.04, "r²SCAN's_relaxation_energy_eV": 0.18, "change_in_a_larger_supercell_eV": -0.25}]}, "(0/−1)": {"r²SCAN's_level_as_percent_of_HSE06's_gap": 63, "G₀W₀'s_level_above_its_valence_band_eV": 1.32, "as_percent_of_its_gap": 62, "steps": [{"from_charge": -1, "to_charge": 0, "G₀W₀'s_level_with_the_atoms_held_eV": 1.38, "r²SCAN's_relaxation_energy_eV": 0.16, "change_in_a_larger_supercell_eV": -0.21}]}}}}, "HSE06": {"method": {"name": "HSE06 supercell at one k-point, with the atoms relaxed from where r²SCAN left them after a search in PBEsol, and corrected for its size, with r²SCAN's changes of energy in a larger supercell of 128 atoms at four k-points", "program": "Our DFT code, after the semilocal runs in VASP 6.6.1, with our own scripts for the search, the relaxations and the size correction", "known_error": "As it's run here, 22 levels of single acceptors were 0.12 eV from measured ones on average, or 29% of their mean depth. It gave no value for 2 more, which may be the harder ones. The tests of the method as it's run here weren't blind: the calculation, and our rules for which values count, were refined after results on those cases had been seen, though nothing was fitted to them."}, "values": {"host_band_gap_eV": 1.96, "stable_charges": [1, 0, -1], "further_charges_may_be_stable": true, "transition_levels": [{"charges": "+1/0", "above_valence_band_eV": 0.52, "below_conduction_band_eV": 1.44}, {"charges": "0/-1", "above_valence_band_eV": 1.14, "below_conduction_band_eV": 0.82}], "capture_of_a_carrier": {"check_of_the_relaxation_energy": {"method": "r²SCAN in VASP, on its own structures, corrected for each cell's size", "in_the_first_supercell_at_one_k_point_eV": 0.16, "in_128_atoms_with_four_k_points_eV": 0.07, "note": "If the defect's level is nearly degenerate, those four can hide a real Jahn–Teller distortion, and that cell's value may itself be too low."}, "doubt": "In r²SCAN a larger supercell with four k-points makes the relaxation energy 56% lower. If the defect's level is nearly degenerate, those four can hide a real Jahn–Teller distortion, and that cell's value may itself be too low. Neither cell's value is known to be right. This capture's own is the first cell's, so it and the distance, Huang–Rhys factor, barrier and emission that go with it can't be trusted. The zero-phonon line doesn't depend on it.", "charge_before": -1, "captures": "hole", "zero_phonon_line_eV": 1.14, "relaxation_energy_eV": 0.16, "mean_phonon_energy_meV": 52, "huang_rhys_factor": null, "classical_barrier_to_nonradiative_capture_eV": null, "emission_peak_if_radiative_eV": null, "emission_width_at_300_K_eV": null}}}, "DD-RSH-CAM": {"method": {"name": "DD-RSH-CAM supercell at one k-point, with the atoms relaxed from where r²SCAN left them after a search in PBEsol, and corrected for its size, with r²SCAN's changes of energy in a larger supercell of 128 atoms at four k-points", "program": "Our DFT code, after the semilocal runs in VASP 6.6.1, with our own scripts for the search, the relaxations and the size correction", "known_error": "As it's run here, 20 levels of single acceptors were 0.53 eV from measured ones on average, or 122% of their mean depth, and mostly too deep. We count that as a miss. It gave no value for 4 more, which may be the harder ones. The tests of the method as it's run here weren't blind: the calculation, and our rules for which values count, were refined after results on those cases had been seen, though nothing was fitted to them."}, "values": {"host_band_gap_eV": 1.95, "stable_charges": [1, 0, -1], "further_charges_may_be_stable": true, "transition_levels": [{"charges": "+1/0", "above_valence_band_eV": 0.53, "below_conduction_band_eV": 1.43}, {"charges": "0/-1", "above_valence_band_eV": 1.13, "below_conduction_band_eV": 0.82}], "capture_of_a_carrier": {"check_of_the_relaxation_energy": {"method": "r²SCAN in VASP, on its own structures, corrected for each cell's size", "in_the_first_supercell_at_one_k_point_eV": 0.16, "in_128_atoms_with_four_k_points_eV": 0.07, "note": "If the defect's level is nearly degenerate, those four can hide a real Jahn–Teller distortion, and that cell's value may itself be too low."}, "doubt": "In r²SCAN a larger supercell with four k-points makes the relaxation energy 56% lower. If the defect's level is nearly degenerate, those four can hide a real Jahn–Teller distortion, and that cell's value may itself be too low. Neither cell's value is known to be right. This capture's own is the first cell's, so it and the distance, Huang–Rhys factor, barrier and emission that go with it can't be trusted. The zero-phonon line doesn't depend on it.", "charge_before": -1, "captures": "hole", "zero_phonon_line_eV": 1.13, "relaxation_energy_eV": 0.16, "mean_phonon_energy_meV": 52, "huang_rhys_factor": null, "classical_barrier_to_nonradiative_capture_eV": null, "emission_peak_if_radiative_eV": null, "emission_width_at_300_K_eV": null}}}}, "agreement": "The functionals r²SCAN, HSE06 and DD-RSH-CAM agree that this defect can turn positive (a donor level) or negative (an acceptor level), and that it is stable at a charge of +1, 0 and −1. A level counts here however deep it is, and needn't dope the crystal. Further charges may be stable in each. Of the levels that can be compared, (0/−1) differs most: r²SCAN, HSE06 and DD-RSH-CAM put it 63%, 58% and 58% of the way up their gaps, and differ by 5% of the gap. These results aren't independent: the hybrids start from r²SCAN's structures and spins, or from each other's, and try no other charge, and r²SCAN takes HSE06's band edges.", "formation_energy_from_the_elements_in_mid_gap": {"about": "The guest comes from its element at 0 K, and any atom that it replaces returns to its own, so no compound limits their chemical potentials. The Fermi level is in the middle of HSE06's gap, and each method has its own lowest charge there. The elements have r²SCAN's structures and magnetic orders in each method, but for weak moments and moves worth under 0.05 eV, and any change that r²SCAN found in a larger supercell is added in each. Unless it's noted otherwise, the r²SCAN and rev-vdW-DF2 values are VASP's, shifted by our DFT code's difference from it on single points in r²SCAN. The HSE06 value comes from the same code and supercells as its levels, with no dispersion forces. The rev-vdW-DF2 value comes from single points in VASP on r²SCAN's structures and spins, at each charge within 0.5 eV of the lowest in r²SCAN. HSE06's and rev-vdW-DF2's formation energies haven't been checked against measurements.", "r²SCAN": {"program": "VASP, shifted towards our DFT code", "charge": 0, "energy_eV": 9.23}, "HSE06": {"program": "our DFT code", "charge": 0, "energy_eV": 9.22, "by_charge_with_fermi_level_at_valence_band_top_eV": {"+1": 8.7, "0": 9.22, "−1": 10.36}}, "rev-vdW-DF2": {"program": "VASP, shifted towards our DFT code", "charge": 0, "energy_eV": 8.67}, "agreement": {"on_the_sign": "they agree", "spread_eV": 0.56, "spread_as_percent_of_the_mean_size": 6}}, "explaining_quantities": {"about": "These are for the first supercell, and the charges that came out stable, except those whose energy is only an estimate. Each functional relaxes from the last one's structure, and stops once it's predicted to gain under 8 meV more (16 in r²SCAN, after its first step), so distances may be a few hundredths of an Å off its own minimum, or still the last one's. One k-point can split bonds that should be equal, by as much as 6% for a soft centre in a narrow gap, and so a splitting of that size doesn't show a real distortion. A guest's move off its site may be false too. Orbitals are Kohn–Sham ones at the supercell's one k-point, which misses the band edges, and count from that functional's own valence-band top with no correction for the cell's charge, so they aren't transition levels. The nearest atoms needn't all be bonded.", "host_band_edges_on_r²SCAN's_structure_with_the_mean_potentials_aligned": {"r²SCAN": {"valence_band_top_eV": 0.0, "conduction_band_bottom_eV": 1.44}, "HSE06": {"valence_band_top_eV": -0.38, "conduction_band_bottom_eV": 1.58}}, "host_static_permittivity_in_r²SCAN_principal_values": [8.8, 8.8, 8.8], "r²SCAN": {"moments_and_shares": "within VASP's atomic spheres", "nearest_atoms_of_the_replaced_atom_Å": {"P": [1.96, 1.96, 1.97, 1.97]}, "by_charge": {"+2": {"is_settled": false, "nearest_atoms_Å": {"P": [2.53, 2.55, 2.73, 2.73], "B": [2.9, 2.9, 2.91, 2.92]}, "guest_off_its_site_Å": 0.55, "largest_move_of_a_host_atom_Å": 0.84, "the_cell's_moment_μB": 1, "moment_on_the_guest_μB": 0.04, "highest_filled_orbital": {"eV": 0.09, "percent_on_the_guest": 11}, "lowest_empty_orbital": {"eV": 0.53, "percent_on_the_guest": 10}}, "+1": {"nearest_atoms_Å": {"P": [2.5, 2.5, 2.69, 2.69, 3.06, 3.06], "B": [2.82, 2.82, 2.83, 2.83]}, "guest_off_its_site_Å": 0.74, "largest_move_of_a_host_atom_Å": 0.86, "the_cell's_moment_μB": 0, "highest_filled_orbital": {"eV": 0.18, "percent_on_the_guest": 12}, "lowest_empty_orbital": {"eV": 0.82, "percent_on_the_guest": 5}}, "0": {"nearest_atoms_Å": {"P": [2.53, 2.54, 2.71, 2.71, 3.08, 3.08], "B": [2.81, 2.82, 2.82, 2.83]}, "guest_off_its_site_Å": 0.76, "largest_move_of_a_host_atom_Å": 0.91, "the_cell's_moment_μB": 1, "moment_on_the_guest_μB": 0.01, "highest_filled_orbital": {"eV": 0.46, "percent_on_the_guest": 4}, "lowest_empty_orbital": {"eV": 1.09, "percent_on_the_guest": 5}}, "-1": {"nearest_atoms_Å": {"P": [2.59, 2.59, 2.69, 2.69, 3.1, 3.11], "B": [2.82, 2.83, 2.83, 2.83]}, "guest_off_its_site_Å": 0.74, "largest_move_of_a_host_atom_Å": 0.97, "the_cell's_moment_μB": 0, "highest_filled_orbital": {"eV": 0.7, "percent_on_the_guest": 4}, "lowest_empty_orbital": {"eV": 2.05, "percent_on_the_guest": 1}}}}, "HSE06": {"moments_and_shares": "Hirshfeld's and Voronoi's, in our DFT code", "nearest_atoms_of_the_replaced_atom_Å": {"P": [1.96, 1.96, 1.97, 1.97]}, "by_charge": {"+2": {"is_settled": false, "nearest_atoms_Å": {"P": [2.54, 2.56, 2.74, 2.74], "B": [2.89, 2.89, 2.89, 2.9]}, "guest_off_its_site_Å": 0.57, "largest_move_of_a_host_atom_Å": 0.85, "the_cell's_moment_μB": 1, "moment_on_the_guest_μB": 0.12, "highest_filled_orbital": {"eV": 0.22, "percent_on_the_guest": 9}, "lowest_empty_orbital": {"eV": 0.98, "percent_on_the_guest": 9}}, "+1": {"nearest_atoms_Å": {"P": [2.5, 2.51, 2.7, 2.71, 3.02, 3.03], "B": [2.8, 2.8, 2.8, 2.81]}, "guest_off_its_site_Å": 0.78, "largest_move_of_a_host_atom_Å": 0.87, "the_cell's_moment_μB": 0, "highest_filled_orbital": {"eV": 0.16, "percent_on_the_guest": 10}, "lowest_empty_orbital": {"eV": 1.36, "percent_on_the_guest": 4}}, "0": {"nearest_atoms_Å": {"P": [2.53, 2.55, 2.7, 2.7, 3.04, 3.05], "B": [2.79, 2.8, 2.8, 2.81]}, "guest_off_its_site_Å": 0.79, "largest_move_of_a_host_atom_Å": 0.93, "the_cell's_moment_μB": 1, "moment_on_the_guest_μB": 0.04, "highest_filled_orbital": {"eV": 0.56, "percent_on_the_guest": 4}, "lowest_empty_orbital": {"eV": 1.54, "percent_on_the_guest": 4}}, "-1": {"nearest_atoms_Å": {"P": [2.59, 2.59, 2.7, 2.71, 3.07, 3.08], "B": [2.8, 2.8, 2.8, 2.81]}, "guest_off_its_site_Å": 0.78, "largest_move_of_a_host_atom_Å": 0.98, "the_cell's_moment_μB": 0, "highest_filled_orbital": {"eV": 0.78, "percent_on_the_guest": 3}, "lowest_empty_orbital": {"eV": 2.6, "percent_on_the_guest": 0}}}}, "DD-RSH-CAM": {"moments_and_shares": "Hirshfeld's and Voronoi's, in our DFT code", "nearest_atoms_of_the_replaced_atom_Å": {"P": [1.96, 1.96, 1.97, 1.97]}, "by_charge": {"+2": {"is_settled": false, "nearest_atoms_Å": {"P": [2.54, 2.56, 2.74, 2.74], "B": [2.88, 2.89, 2.89, 2.9]}, "guest_off_its_site_Å": 0.57, "largest_move_of_a_host_atom_Å": 0.86, "the_cell's_moment_μB": 1, "moment_on_the_guest_μB": 0.12, "highest_filled_orbital": {"eV": 0.17, "percent_on_the_guest": 9}, "lowest_empty_orbital": {"eV": 1.08, "percent_on_the_guest": 8}}, "+1": {"nearest_atoms_Å": {"P": [2.5, 2.51, 2.71, 2.71, 3.03, 3.03], "B": [2.8, 2.8, 2.8, 2.81]}, "guest_off_its_site_Å": 0.77, "largest_move_of_a_host_atom_Å": 0.88, "the_cell's_moment_μB": 0, "highest_filled_orbital": {"eV": 0.16, "percent_on_the_guest": 10}, "lowest_empty_orbital": {"eV": 1.41, "percent_on_the_guest": 4}}, "0": {"nearest_atoms_Å": {"P": [2.53, 2.56, 2.7, 2.7, 3.04, 3.04], "B": [2.79, 2.8, 2.8, 2.81]}, "guest_off_its_site_Å": 0.79, "largest_move_of_a_host_atom_Å": 0.93, "the_cell's_moment_μB": 1, "moment_on_the_guest_μB": 0.04, "highest_filled_orbital": {"eV": 0.52, "percent_on_the_guest": 3}, "lowest_empty_orbital": {"eV": 1.57, "percent_on_the_guest": 4}}, "-1": {"nearest_atoms_Å": {"P": [2.59, 2.59, 2.71, 2.71, 3.07, 3.07], "B": [2.79, 2.8, 2.8, 2.81]}, "guest_off_its_site_Å": 0.78, "largest_move_of_a_host_atom_Å": 0.98, "the_cell's_moment_μB": 0, "highest_filled_orbital": {"eV": 0.73, "percent_on_the_guest": 3}, "lowest_empty_orbital": {"eV": 2.59, "percent_on_the_guest": 0}}}}}, "structure": {"host": {"relaxed_in": "r²SCAN", "relaxed_by": "our DFT code", "cell": {"a": 4.536}, "sites": [["B", "4a", 0, 0, 0], ["P", "4c", 0.25, 0.25, 0.25]], "starting_structure": "a measured one from the Crystallography Open Database"}, "defect_in_r²SCAN": {"supercell_vectors_Å": [[-6.804, 0.0, 6.804], [0.0, 6.804, 6.804], [-6.804, 6.804, 0.0]], "the_16_nearest_atoms_from_the_guest_by_charge_Å": {"+2, not settled": [["P", 1.67, 1.66, 0.92], ["P", -1.68, -1.68, 0.93], ["P", 1.36, -1.36, -1.93], ["P", -1.37, 1.35, -1.94], ["B", 2.32, 0.02, 1.74], ["B", 0.03, 2.32, 1.74], ["B", -2.33, -0.04, 1.74], ["B", -0.04, -2.34, 1.74], ["P", -1.11, 1.09, 2.81], ["P", 1.1, -1.11, 2.81], ["B", -2.28, 2.27, -0.53], ["B", 2.27, -2.28, -0.53], ["B", 2.31, 2.31, -0.67], ["B", -2.33, -2.33, -0.67], ["B", 0.03, 2.27, -2.82], ["B", -0.05, -2.28, -2.82]], "+1": [["P", 1.69, 1.68, 0.74], ["P", -1.69, -1.69, 0.74], ["P", -1.24, 1.22, -2.05], ["P", 1.24, -1.23, -2.05], ["B", 2.34, 0.03, 1.57], ["B", -2.35, -0.05, 1.57], ["B", 0.04, 2.35, 1.57], ["B", -0.04, -2.36, 1.57], ["P", -1.11, 1.1, 2.63], ["P", 1.11, -1.11, 2.63], ["B", -2.26, 2.25, -0.76], ["B", 2.26, -2.26, -0.76], ["B", 2.32, 2.31, -0.87], ["B", -2.32, -2.32, -0.87], ["P", -1.11, 3.4, 0.37], ["P", -3.4, 1.11, 0.37]], "0": [["P", 1.7, 1.7, 0.79], ["P", -1.7, -1.71, 0.79], ["P", 1.23, -1.23, -2.07], ["P", -1.24, 1.22, -2.07], ["B", 2.33, 0.01, 1.57], ["B", 0.02, 2.34, 1.57], ["B", -2.34, -0.03, 1.57], ["B", -0.02, -2.35, 1.57], ["P", -1.12, 1.12, 2.64], ["P", 1.12, -1.13, 2.64], ["B", -2.26, 2.25, -0.78], ["B", 2.26, -2.26, -0.78], ["B", 2.3, 2.29, -0.86], ["B", -2.31, -2.31, -0.86], ["P", -1.12, 3.39, 0.36], ["P", 3.39, -1.12, 0.36]], "-1": [["P", 1.73, 1.72, 0.88], ["P", -1.72, -1.73, 0.88], ["P", 1.23, -1.22, -2.05], ["P", -1.23, 1.21, -2.06], ["B", -2.32, -0.01, 1.6], ["B", 0.01, 2.33, 1.6], ["B", 2.33, -0.01, 1.59], ["B", 0.0, -2.34, 1.6], ["P", -1.12, 1.12, 2.66], ["P", 1.13, -1.14, 2.66], ["B", -2.25, 2.25, -0.77], ["B", 2.26, -2.27, -0.77], ["B", 2.29, 2.28, -0.83], ["B", -2.28, -2.3, -0.83], ["P", -1.11, 3.38, 0.38], ["P", -3.38, 1.11, 0.38]]}}}, "notes": {"on all the methods": ["Charges from +3 to −1 were calculated, in a supercell of 54 atoms whose images lie 9.6 Å apart. There, at one mean-value k-point, away from Γ, VASP relaxed 54 defect structures with PBEsol, and then, with r²SCAN, the best at each charge that the defect held. A relaxation stops, often at its first step in the second functional, once it is predicted to gain under 4 meV more in the first or 8 meV in the second (16 after its first step), and that gain is counted. One that runs out of steps may have up to 50 meV left. The size correction (after Kumagai and Oba) uses a static permittivity of 8.8. Of the structures in PBEsol, 36 began from random distortions, at charges of +3, +2, +1, 0 and −1. Where PBEsol left other forms near the best there, the lowest few were relaxed in r²SCAN too. Last, one in PBEsol began from the best structure of a nearby charge. That stage found no clearly lower state that is counted. Since the first supercell's size can decide between close structures, two more of them, at charges of +2 and +1, were relaxed in r²SCAN in a larger one too. No clearly lower state came of that.", "This Ba has no valence electron left to give once the defect's charge is −1, so at +1 the further holes are on the host's atoms.", "At a charge of +1 the larger supercell changed the energy by far more than is usual, so the two cells may have relaxed to different structures, and the energies and levels there are less sure.", "Only the nearest neighbours are listed, so longer bonds may be left out.", "Every value leaves out spin–orbit coupling, which in r²SCAN hardly changes the host's gap.", "The host was relaxed with its symmetry kept. On a coarser k-mesh that both codes took, VASP's gap with the supercell's PAW files differs from our DFT code's in HSE06 by −0.009 eV (−0.5%), and in DD-RSH-CAM by +0.012 eV (+0.6%).", "DD-RSH-CAM's share of exact exchange comes from the electronic permittivity in r²SCAN, and wasn't made self-consistent. Fitted to the screening in the random-phase approximation on r²SCAN's bands, its inverse range is 1.42 Å⁻¹.", "The search can still miss a lower structure. In 91 settled defects of a random sample, twelve further random starting structures at each charge that they held lowered the least energy at some Fermi level by over 0.1 eV in 11, in r²SCAN's first supercell. The median of those falls was 0.4 eV (17% of the gap), and the largest 1.9 eV. Counting unstable charges too, 27 of 424 states fell by over 0.1 eV. This record's values include no such further random structures.", "To scale any error here, 0.1 eV is 5.1% of this crystal's gap in HSE06. The tests and other runs of ours that the methods' notes cite mostly used earlier builds of the programs."], "on r²SCAN": ["Aligned by the mean electrostatic potential, HSE06's valence-band top lies 0.38 eV below r²SCAN's, and its conduction-band bottom 0.14 eV above r²SCAN's, whose gap is 1.44 eV with the supercell's settings. Unless it is said below, a deep level stays put while those edges move, so its depth changes by that edge's shift.", "With r²SCAN, VASP also relaxed the states that are stable or nearly so in a larger supercell, of 128 atoms whose images lie 12.8 Å apart, and corrected them likewise. That changed their energies by +0.50 eV at +2, +0.64 eV at +1, +0.39 eV at 0 and +0.17 eV at −1. In that cell they and the perfect crystal were last relaxed with four k-points in place of one, which by itself changed their energies by up to 0.27 eV. The results include those changes, while the structures and the relaxation that follows a capture are the first cell's. Any other charge takes the change of the nearest one that was repeated. Counting from the valence-band top, the first cell alone gave (+2/+1) at 0.13 eV; (+1/0) at 0.81 eV; (0/−1) at 1.44 eV. Not all of that is settled. A still larger cell might move (+2/+1), (+1/0), (0/−1) and the formation energy by up to as much again, either way.", "At a charge of −1, it has 6 P at 2.59 to 3.11 Å and 4 B at 2.83 Å, where B had 4 P at 1.96 Å, and lies 0.7 Å off the site, and 2 P atoms have moved 1.0 Å away from the defect's site, and two P have formed a bond of 2.42 Å. At a charge of 0, with one unpaired electron and 63% of the atoms' spin on two B and two P, it has 6 P at 2.53 to 3.08 Å and 4 B at 2.82 Å, where B had 4 P at 1.96 Å, and lies 0.8 Å off the site, and 2 P atoms have moved 0.9 Å away from the defect's site, and two P have formed a bond of 2.43 Å. At a charge of +1, it has 4 P at 2.50 to 2.69 Å and 4 B at 2.83 Å, where B had 4 P at 1.96 Å, and lies 0.7 Å off the site, and 2 P atoms have moved 0.9 Å away from the defect's site, and two P have formed a bond of 2.43 Å. At a charge of +2, with one unpaired electron and 53% of the atoms' spin on two P, it has 4 P at 2.53 to 2.73 Å and 4 B at 2.91 Å, where B had 4 P at 1.96 Å, and lies 0.5 Å off the site, and 2 P atoms have moved 0.8 Å away from the defect's site, and two P have formed a bond of 2.45 Å.", "At a charge of −1 the defect can capture a hole from the valence-band top, which frees 1.23 eV. The atoms then move, by 0.9 amu^½ Å in mass-weighted distance, and give 0.16 eV to phonons. By the forces that set off that motion, the phonons' mean energy is 52 meV. Any error in HSE06's gap passes into these energies. In our tests of an earlier version of this method in GaN, emission peaks were 0.15 to 0.9 eV too low, or 4 to 26% of its gap. In r²SCAN a larger supercell with four k-points makes the relaxation energy 56% lower. If the defect's level is nearly degenerate, those four can hide a real Jahn–Teller distortion, and that cell's value may itself be too low. Neither cell's value is known to be right. This capture's own is the first cell's, so it and the distance, Huang–Rhys factor, barrier and emission that go with it can't be trusted. The zero-phonon line doesn't depend on it.", "At a charge of +2 the last hole lies on the host, is repelled by the defect, and is bound by less than the valence-band top moves from r²SCAN to HSE06, so that charge isn't counted. Whether a charge more positive than +1 is stable isn't known, since that turns on an energy that this method can't give.", "These numbers aren't settled, and are only for information. With the Fermi level at the valence-band top, the formation energy came out at 10.34 eV at a charge of +3 and 9.94 eV at +2. Counted from the valence-band top, the runs put the level (+2/+1) at 0.27 eV.", "The supercell's shape and volume were held, and the strain around this Ba reaches its images, so the formation energies may be too high or too low.", "The chemical potentials rest on energies at 0 K in r²SCAN, by our DFT code, of the elements, the host and any competing phases, each relaxed within its symmetry and searched for lower magnetic states in small cells. Those phases were picked from lists of known and predicted crystals by earlier calculations and learned potentials' estimates, so one may have been missed. Unmeasured cells that seem to be only the host with a little of the guest weren't counted."], "on HSE06": ["Our DFT code then relaxed the perfect cell and seven of the defect's structures in HSE06, on the same lattice. The perfect cell's atoms hardly moved. The valence-band top is the perfect cell's highest level, moved by HSE06's step from its k-point to the true top, and the gap of 2.0 eV is HSE06's by our DFT code.", "A charge of +2 isn't counted, since in r²SCAN the last carrier at +2 lies on the host, and is repelled by the defect.", "At each structure's end our DFT code searched for a lower electronic state, with the net spin free. The atoms were held in that search, so it can miss a state that is lower only once they have moved. At a charge of +3 the state that counts is that search's, with opposed moments and no net spin, and lies 0.11 eV below the state with no net spin from which the search began, which is part of its gain on relaxing.", "With r²SCAN, VASP also relaxed the states that are stable or nearly so in a larger supercell, of 128 atoms whose images lie 12.8 Å apart, and corrected them likewise. That changed their energies by +0.50 eV at +2, +0.64 eV at +1, +0.39 eV at 0 and +0.17 eV at −1. In that cell they and the perfect crystal were last relaxed with four k-points in place of one, which by itself changed their energies by up to 0.27 eV. HSE06 wasn't run in that cell, and its energies at those charges are given the same changes. A still larger cell might move a level by up to as much again, either way. Any other charge takes the change of the nearest one that was repeated.", "As the Fermi level rises through the gap, the defect's charge seems to go from +2 to +1, then 0, then −1. (+2/+1) isn't settled, and came out 0.11 eV above the valence-band top and 1.85 eV below the conduction-band bottom. (+1/0) lies 0.52 eV above the valence-band top and 1.44 eV below the conduction-band bottom. (0/−1) lies 1.14 eV above the valence-band top and 0.82 eV below the conduction-band bottom.", "Counting from the valence-band top, the study from r²SCAN's energies, in the same gap, has (+2/+1) at 0.27 eV; (+1/0) at 0.56 eV; (0/−1) at 1.23 eV. Not all of that study's levels are settled.", "At a charge of −1, it has 6 P at 2.59 to 3.08 Å and 4 B at 2.80 Å, where B had 4 P at 1.96 Å, and lies 0.8 Å off the site, and 2 P atoms have moved 1.0 Å away from the defect's site, and two P have formed a bond of 2.42 Å. At a charge of 0, with one unpaired electron and 53% of the atoms' spin on three P and two B, it has 6 P at 2.53 to 3.05 Å and 4 B at 2.80 Å, where B had 4 P at 1.96 Å, and lies 0.8 Å off the site, and 2 P atoms have moved 0.9 Å away from the defect's site, and two P have formed a bond of 2.42 Å. At a charge of +1, it has 6 P at 2.50 to 3.03 Å and 4 B at 2.80 Å, where B had 4 P at 1.96 Å, and lies 0.8 Å off the site, and 2 P atoms have moved 0.9 Å away from the defect's site, and two P have formed a bond of 2.41 Å. At a charge of +2, with one unpaired electron and 52% of the atoms' spin on two P and one Ba, it has 4 P at 2.54 to 2.74 Å and 4 B at 2.89 Å, where B had 4 P at 1.96 Å, and lies 0.6 Å off the site, and 2 P atoms have moved 0.9 Å away from the defect's site, and two P have formed a bond of 2.44 Å.", "The defect's own relaxation in HSE06 gained 0.13 eV at +3, 0.01 eV at +2, 0.01 eV at +1, 0.01 eV at 0 and 0.02 eV at −1.", "At a charge of −1 the defect can capture a hole from the valence-band top, which frees 1.14 eV. The atoms then move, by 0.9 amu^½ Å in mass-weighted distance, and give 0.16 eV to phonons. By the forces that set off that motion, the phonons' mean energy is 52 meV. Any error in HSE06's gap passes into these energies. This hybrid's light, as it's calculated here, wasn't checked against measurement. In r²SCAN a larger supercell with four k-points makes the relaxation energy 56% lower. If the defect's level is nearly degenerate, those four can hide a real Jahn–Teller distortion, and that cell's value may itself be too low. Neither cell's value is known to be right. This capture's own is the first cell's, so it and the distance, Huang–Rhys factor, barrier and emission that go with it can't be trusted. The zero-phonon line doesn't depend on it.", "That near the valence-band top, and at so high a charge, (+2/+1) may not lie in the gap at all, given the error of the correction for the cell's size."], "on DD-RSH-CAM": ["Our DFT code then relaxed the perfect cell and seven of the defect's structures in DD-RSH-CAM, on the same lattice. The perfect cell's atoms hardly moved. The valence-band top is the perfect cell's highest level, moved by DD-RSH-CAM's step from its k-point to the true top, and the gap of 2.0 eV is DD-RSH-CAM's by our DFT code. DD-RSH-CAM's share of exact exchange falls from 100% at short range to 11% at long range, which is the inverse of the crystal's electronic permittivity, and is half way between at 0.3 Å.", "A charge of +2 isn't counted, since in r²SCAN the last carrier at +2 lies on the host, and is repelled by the defect.", "At each structure's end our DFT code searched for a lower electronic state, with the net spin free. The atoms were held in that search, so it can miss a state that is lower only once they have moved. At a charge of +3 the state that counts is that search's, with opposed moments and no net spin, and lies 0.06 eV below the state with no net spin from which the search began, which is part of its gain on relaxing.", "With r²SCAN, VASP also relaxed the states that are stable or nearly so in a larger supercell, of 128 atoms whose images lie 12.8 Å apart, and corrected them likewise. That changed their energies by +0.50 eV at +2, +0.64 eV at +1, +0.39 eV at 0 and +0.17 eV at −1. In that cell they and the perfect crystal were last relaxed with four k-points in place of one, which by itself changed their energies by up to 0.27 eV. DD-RSH-CAM wasn't run in that cell, and its energies at those charges are given the same changes. A still larger cell might move a level by up to as much again, either way. Any other charge takes the change of the nearest one that was repeated.", "As the Fermi level rises through the gap, the defect's charge seems to go from +2 to +1, then 0, then −1. (+2/+1) isn't settled, and came out 0.16 eV above the valence-band top and 1.79 eV below the conduction-band bottom. (+1/0) lies 0.53 eV above the valence-band top and 1.43 eV below the conduction-band bottom. (0/−1) lies 1.13 eV above the valence-band top and 0.82 eV below the conduction-band bottom.", "Counting from the valence-band top, the study from r²SCAN's energies, in HSE06's gap of 2.0 eV, has (+2/+1) at 0.27 eV; (+1/0) at 0.56 eV; (0/−1) at 1.23 eV. That puts (+2/+1) 1.69 eV, (+1/0) 1.40 eV and (0/−1) 0.73 eV below HSE06's conduction-band bottom. Not all of that study's levels are settled.", "At a charge of −1, it has 6 P at 2.59 to 3.07 Å and 4 B at 2.80 Å, where B had 4 P at 1.96 Å, and lies 0.8 Å off the site, and 2 P atoms have moved 1.0 Å away from the defect's site, and two P have formed a bond of 2.42 Å. At a charge of 0, with one unpaired electron and 52% of the atoms' spin on three P and two B, it has 6 P at 2.53 to 3.04 Å and 4 B at 2.80 Å, where B had 4 P at 1.96 Å, and lies 0.8 Å off the site, and 2 P atoms have moved 0.9 Å away from the defect's site, and two P have formed a bond of 2.41 Å. At a charge of +1, it has 6 P at 2.50 to 3.03 Å and 4 B at 2.80 Å, where B had 4 P at 1.96 Å, and lies 0.8 Å off the site, and 2 P atoms have moved 0.9 Å away from the defect's site, and two P have formed a bond of 2.41 Å. At a charge of +2, with one unpaired electron and 51% of the atoms' spin on two P and one Ba, it has 4 P at 2.54 to 2.74 Å and 4 B at 2.89 Å, where B had 4 P at 1.96 Å, and lies 0.6 Å off the site, and 2 P atoms have moved 0.9 Å away from the defect's site, and two P have formed a bond of 2.43 Å.", "The defect's own relaxation in DD-RSH-CAM gained 0.09 eV at +3, 0.01 eV at +2, 0.01 eV at +1, 0.01 eV at 0 and 0.02 eV at −1.", "At a charge of −1 the defect can capture a hole from the valence-band top, which frees 1.13 eV. The atoms then move, by 0.9 amu^½ Å in mass-weighted distance, and give 0.16 eV to phonons. By the forces that set off that motion, the phonons' mean energy is 52 meV. Any error in DD-RSH-CAM's gap passes into these energies. This hybrid's light, as it's calculated here, wasn't checked against measurement. In r²SCAN a larger supercell with four k-points makes the relaxation energy 56% lower. If the defect's level is nearly degenerate, those four can hide a real Jahn–Teller distortion, and that cell's value may itself be too low. Neither cell's value is known to be right. This capture's own is the first cell's, so it and the distance, Huang–Rhys factor, barrier and emission that go with it can't be trusted. The zero-phonon line doesn't depend on it.", "That near the valence-band top, and at so high a charge, (+2/+1) may not lie in the gap at all, given the error of the correction for the cell's size."]}, "run_times": ["HSE06 single point, with a search for lower states, in our DFT code, 2 runs (54 atoms): 39 to 115 s each on 8 vCPUs (AMD EPYC, Intel Xeon).", "HSE06 relaxation, with a search for lower states, in our DFT code, 8 runs (54 atoms): 28 to 482 s each on 8 vCPUs (AMD EPYC, Intel Xeon).", "HSE06 band edges of the host in our DFT code (2 atoms): 4 s on 16 vCPUs (AMD EPYC).", "DD-RSH-CAM single point, with a search for lower states, in our DFT code, 2 runs (54 atoms): 41 to 67 s each on 8 vCPUs (AMD EPYC, Intel Xeon).", "DD-RSH-CAM relaxation, with a search for lower states, in our DFT code, 8 runs (54 atoms): 19 to 1,268 s each on 8 vCPUs (AMD EPYC, Intel Xeon).", "DD-RSH-CAM band edges of the host in our DFT code (2 atoms): 5 s on 16 vCPUs (AMD EPYC).", "HSE06 single point of a reference in our DFT code, 2 runs (1 to 12 atoms): 9 to 18 s each on 8 vCPUs (AMD EPYC).", "r²SCAN single point, with a search for lower states, in our DFT code, 5 runs (54 atoms): 16 to 53 s each on 8 vCPUs (AMD EPYC, Intel Xeon).", "r²SCAN single point of a reference in our DFT code, 2 runs (1 to 12 atoms): 3 s each on 8 vCPUs (AMD EPYC).", "G₀W₀ of the host in our DFT code (2 atoms): 12 s on 16 vCPUs (Intel Xeon).", "G₀W₀ of a doped supercell in our DFT code, 2 runs (54 atoms): 13 to 44 s each on 16 vCPUs (AMD EPYC, Intel Xeon)."]}